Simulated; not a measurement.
{"formula": "La16Co5Ir3", "space_group": "Cm", "property": "relaxed structure and formation energy", "method": {"name": "r²SCAN", "program": "our DFT code", "known_error": "On magnetic metals in our tests, it missed measured formation enthalpies by 0.08 eV per atom and volumes by 2% on average. Its competing phases and elements may have used any of our builds. Put on one zero, their energies agreed within 0.13 meV per atom in nine of ten, but about one magnetic run in fifty ended in another state."}, "notes": ["A learned potential took the relaxation's first steps, and DFT finished it. No distortion of lower symmetry was looked for, except any that an order of spins or orbitals brings, so the crystal may be unstable against one.", "The values with spin–orbit coupling rest on a further run, with no atom moved and the spins started along c. All the others leave it out. In our tests on six compounds, our DFT code and VASP differed by 0.01 eV per atom on average in the coupling's effect on the formation energy.", "The hull is built from a list of measured and predicted phases of these elements, in the same method. Most of those were relaxed by a learned potential and then loosely by DFT, which in a few left the potential's cell as it was.", "In our tests the cohesive energies of 22 transition metals missed by 0.4 eV per atom on average, and a compound carries its elements' errors in proportion.", "The states at the Fermi level are averaged over about 0.1 eV.", "A label such as La1 counts that element's sites, in the structure's order.", "The formation energy is relative to double hcp La, ferromagnetic fcc Co (lower in r²SCAN than its usual form) and fcc Ir.", "Our list of phases has no other structure of this formula, so none was compared.", "r²SCAN puts the magnetic metals Cr, Fe and Co too low in energy beside many of their compounds, so one that has been made can seem unstable, most of all where that element is among its competing phases. In our tests, the formation energies of CoSb, Co₂P, Zr₂Co, HfCo₂, FeGe, FeSi and Cr₃Si lay about 0.1 to 0.2 eV per atom above measured ones, but those of Pt's alloys with Cr or Fe (CrPt₃, FePt, FePt₃ and Fe₃Pt) lay about as far below."], "caution": "Some of these results are doubtful; see the notes after them.", "values": {"formation_energy_eV_per_atom": -0.214, "energy_above_hull_meV_per_atom": 86, "cohesive_energy_eV_per_atom": 4.71, "band_gap_eV": 0.0, "states_at_fermi_level_per_eV_per_atom": 0.89, "unenhanced_sommerfeld_coefficient_mJ_per_K2_per_mol_of_atoms": 2.1, "density_g_per_cm3": 6.69, "volume_Å3_per_atom": 32.0, "magnetic_order": "ferrimagnetic", "kind_of_order_is_decided_in_this_method": true, "net_moment_μB_per_formula_unit": 1.89, "formation_energy_with_spin_orbit_eV_per_atom": -0.203, "band_gap_with_spin_orbit_eV": 0.0, "states_at_fermi_level_with_spin_orbit_per_eV_per_atom": 0.96, "dimensions_of_bonding": 3, "is_polar": true, "nearest_neighbours_Å": {"La–Co": 2.59, "La–Ir": 2.84}, "neighbours": {"La1 and La7": "2 Co at 2.71 to 2.77 Å, 1 Ir at 2.84 to 2.85 Å and 5 La at 3.75 to 3.96 Å", "La2": "1 Co at 2.66 Å, 2 Ir at 2.85 Å and 10 La at 3.79 to 4.23 Å", "La3": "3 Co (1 at 2.73 and 2 at 2.87 Å) and 12 La at 3.75 to 4.22 Å", "La4 and La5": "1 Co at 2.74 to 2.82 Å, 2 Ir at 2.84 to 2.88 Å and 5 La at 3.77 to 3.99 Å", "La6": "3 Co (1 at 2.77 and 2 at 2.85 Å) and 9 La at 3.71 to 4.14 Å", "La8": "1 Co at 2.59 Å, 2 Ir at 2.90 Å and 11 La at 3.95 to 4.19 Å", "La9": "2 Co at 2.83 and 2.88 Å, 1 Ir at 2.86 Å and 12 La at 3.79 to 4.26 Å", "La10": "2 Co at 2.72 and 2.89 Å, 1 Ir at 2.87 Å and 10 La at 3.71 to 4.26 Å", "La11": "2 Co at 2.81 and 2.86 Å, 1 Ir at 2.86 Å and 9 La at 3.77 to 4.23 Å", "La12": "2 Co at 2.78 and 2.83 Å, 1 Ir at 2.87 Å and 11 La at 3.82 to 4.24 Å", "Co1 and Co4": "6 La at 2.66 to 2.87 Å [octahedron, angles 83 to 96°]", "Co2 and Co3": "6 La at 2.59 to 2.89 Å [octahedron, uneven bonds, angles 82 to 96°]", "Ir1 and Ir2": "6 La at 2.84 to 2.90 Å [octahedron, angles 82 to 96°]"}, "lowest_mixture_of_other_formulas": [{"formula": "La5Ir2", "space_group": "C2/c", "share_of_atoms": 0.438, "formation_energy_eV_per_atom": -0.608, "structure_is_from": "the Materials Project"}, {"formula": "LaCo", "space_group": "P6_3/mmc", "share_of_atoms": 0.319, "formation_energy_eV_per_atom": -0.07, "structure_is_from": "our own calculations"}, {"formula": "La4Co", "space_group": "I4_1/amd", "share_of_atoms": 0.243, "formation_energy_eV_per_atom": -0.05, "structure_is_from": "Alexandria"}], "energy_above_that_mixture_meV_per_atom": 86}, "structure": {"cell": {"a": 14.144, "b": 8.255, "c": 13.153, "beta": 90.58}, "sites": [["La", "2a", 0, 0, 0], ["La", "2a", -0.0052, 0, 0.5045], ["La", "2a", 0.1596, 0, 0.774], ["La", "2a", 0.3117, 0, 0.2796], ["La", "2a", 0.4716, 0, 0.5229], ["La", "2a", 0.5068, 0, 0.0244], ["La", "2a", 0.6517, 0, 0.7809], ["La", "2a", 0.8132, 0, 0.2657], ["La", "4b", 0.0702, 0.2443, 0.2756], ["La", "4b", 0.2314, 0.2682, 0.0176], ["La", "4b", 0.2417, 0.2304, 0.5238], ["La", "4b", 0.4127, 0.2485, 0.7745], ["Co", "2a", 0.1535, 0, 0.3977], ["Co", "2a", 0.3216, 0, 0.6623], ["Co", "2a", 0.6573, 0, 0.1605], ["Co", "4b", 0.0755, 0.2504, 0.8947], ["Ir", "2a", 0.8253, 0, 0.8908], ["Ir", "4b", 0.4005, 0.2527, 0.3918]], "relaxed_in": "r²SCAN", "before_relaxation": {"source": "a calculated one from the Alexandria database", "space_group": "Cm", "cell": {"a": 14.24, "b": 8.223, "c": 13.169, "beta": 90.14}, "sites": [["La", "2a", 0, 0, 0], ["La", "2a", 0.0003, 0, 0.5032], ["La", "2a", 0.1589, 0, 0.7726], ["La", "2a", 0.3216, 0, 0.274], ["La", "2a", 0.4812, 0, 0.5184], ["La", "2a", 0.507, 0, 0.0162], ["La", "2a", 0.6556, 0, 0.777], ["La", "2a", 0.8258, 0, 0.2646], ["La", "4b", 0.0801, 0.2456, 0.2701], ["La", "4b", 0.2338, 0.267, 0.0152], ["La", "4b", 0.2483, 0.2284, 0.5191], ["La", "4b", 0.4137, 0.2468, 0.7699], ["Co", "2a", 0.1615, 0, 0.3928], ["Co", "2a", 0.3267, 0, 0.6555], ["Co", "2a", 0.6588, 0, 0.1521], ["Co", "4b", 0.077, 0.2505, 0.8906], ["Ir", "2a", 0.8281, 0, 0.8881], ["Ir", "4b", 0.4102, 0.2515, 0.3884]]}}, "notes_on_the_results": {"notes": ["DFT often gives a metal weak moments that the real one lacks, so this one's may not be real."]}, "run_times": {"relaxation_and_ground_state": ["The learned potential PET-OMat, first guess at the structure, which DFT may not use (24 atoms): 8 s on 4 vCPUs (AMD EPYC).", "Our DFT code, r²SCAN single point, 19 runs: from 44 s (24 atoms, 120 k-points) to 17 min (24 atoms, 120 k-points, spin-polarised) on 16 vCPUs, summing to 86 min.", "Our DFT code, r²SCAN relaxation (24 atoms, 64 k-points, spin-polarised, 11 steps): 24 min on 16 vCPUs (Intel Xeon).", "Our DFT code, r²SCAN single point (48 atoms, 24 k-points, spin-polarised, light settings): 21 min on 16 vCPUs (Intel Xeon).", "Our DFT code, r²SCAN single point (24 atoms, 120 k-points, spin-polarised): 31 min on 32 vCPUs (Intel Xeon).", "Our DFT code, r²SCAN single point, with its SCF unconverged (24 atoms, 120 k-points, spin-polarised): 33 min on 16 vCPUs (Intel Xeon).", "Our DFT code, r²SCAN single point with band energies (24 atoms, 120 k-points, bands at 100 k-points, spin-polarised): 42 min on 16 vCPUs (Intel Xeon).", "Our DFT code, r²SCAN single point with band energies, with its SCF unconverged, 3 runs (24 atoms, 120 k-points, bands at 100 k-points, spin-polarised): 28 to 59 min each on 16 vCPUs, summing to 2.2 h.", "Our DFT code, r²SCAN single point with band energies, 2 runs (24 atoms, 120 k-points, bands at 100 k-points, spin-polarised): 41 to 59 min each on 32 vCPUs (Intel Xeon).", "Our DFT code, r²SCAN single point with density of states (24 atoms, 24 k-points, 192-point k-mesh for the density of states, spin-polarised): 8.4 min on 16 vCPUs (AMD EPYC).", "Our DFT code, r²SCAN+SOC single point with density of states (24 atoms, 24 k-points, 192-point k-mesh for the density of states): 50 min on 16 vCPUs (Intel Xeon).", "Together these used 174 vCPU-hours."]}}